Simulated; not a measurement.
{"formula": "Mn2TeS6", "space_group": "C2/m", "property": "refractive index and optical absorption", "method": {"name": "r²SCAN+rVV10 by independent particles, moved to HSE06's gap, without excitons, local fields, phonons or spin–orbit coupling", "program": "dft", "known_error": "We have no test on magnets, and in our tests on 54 other crystals with direct gaps over 1.2 eV, it missed the refractive index measured below the gap by 3% on average."}, "notes": ["In a magnet one shift for all transitions is crude, and those within an ion's own shell, which colour many such crystals, are missing. Local fields would lower the index and the absorption most for light polarised perpendicular to its layers. In our tests on four layered semiconductors, that index less the one within the layers was 0.2 to 0.6 too high, so a large birefringence may be half the real one, and a small one many times too small or of the wrong sign. If p, d or f levels of Te form a band edge, spin–orbit coupling mixes them, which can brighten a weak or forbidden transition, though not one that parity forbids, and can shrink the spread between polarisations.", "Spin–orbit coupling, which is left out, may change the gap and this spectrum.", "HSE06 can hold up moments and open a false gap in a compound that is really a metal, as many with one d electron or a mixed valence are.", "The onsets share the error of HSE06's gap. In our tests on 44 magnetic insulators of 3d metals, HSE06 missed the measured gap, mostly an edge of absorption, by 0.7 eV on average, and was usually too wide.", "The remaining notes are on the crystal's structure and ground state.", "r²SCAN+rVV10 can choose the wrong magnetic order, or give one to a crystal that really has none."], "caution": "The crystal's structure or ground state is in some doubt; see the notes after the results.", "values": {"refractive_index_at_long_wavelengths": 4.12, "electronic_permittivity": 17.0, "refractive_index_at_589_nm": 3.79, "refractive_index_at_589_nm_by_polarisation": {"along b": 3.67, "at 37° from c": 3.51, "at 50° from a": 4.2}, "birefringence_at_long_wavelengths": 1.169, "birefringence_at_589_nm": 0.687, "abbe_number": null, "onset_of_direct_absorption_at_1_per_μm_eV": 0.65, "onset_above_band_gap_eV": 0.41, "onset_of_direct_absorption_at_10_per_μm_eV": 1.27, "direct_absorption_at_589_nm_per_μm": 35, "efficiency_of_an_ideal_solar_cell_0.5_μm_thick_by_direct_absorption_percent": 2.1}, "structure": {"cell": {"a": 15.129, "b": 3.488, "c": 7.239, "beta": 103.17}, "sites": [["Mn", "4i", 0.3295, 0, 0.6572], ["Te", "2a", 0, 0, 0], ["S", "4i", 0.1771, 0, 0.1234], ["S", "4i", 0.1724, 0, 0.5632], ["S", "4i", 0.4899, 0, 0.727]], "relaxed_in": "r²SCAN+rVV10", "starting_structure": "a calculated one from the Alexandria database"}, "ground_state": {"method": "r²SCAN+rVV10", "program": "dft", "energy_above_hull_meV_per_atom": 64, "magnetic_order": "antiferromagnetic"}, "notes_on_the_results": {"notes": ["Every transition is moved up by 0.03 eV, which makes the least direct gap 0.58 eV, as in HSE06. The band gap in HSE06 is 0.23 eV, and without phonons nothing is absorbed between the two.", "The transition across r²SCAN+rVV10's least direct gap is forbidden or nearly so: its Kane energy 2|p|²/m is under 0.01 eV. The first transition at that point whose mean Kane energy is 1 eV or more lies 1.12 eV higher.", "Some polarisation reaches 1 per μm at 0.63 eV, and at 0.86 eV all of them do, a spread of 0.23 eV. The first polarisation lies at 51° from c and the last at 36° from c, 87° apart.", "Up to 8 eV, the mean ε₂, smoothed by 0.1 eV, has peaks of 15 at 1.7 eV and 15 at 2.8 eV.", "Light of 589 nm lies above the direct gap, so the index there is the real part of a complex one, which we haven't tested and which can change fast with the wavelength. The mean index doesn't rise from 656 nm to 486, where it is 3.79 and 3.60, so it has no Abbe number.", "Sunlight (AM1.5G) offers 69.0 mA/cm² above the band gap of 0.23 eV, of which a film 500 nm thick on a mirror, with no reflection at its front, absorbs 61.1 by direct transitions. With only the radiative loss of a perfect absorber with that gap, a film's efficiency would be 2.1%.", "The remaining notes are on the crystal's structure and ground state.", "Calculated moments can open a gap as narrow as this crystal's in one that is really a metal, as r²SCAN's do in TaSe₂, though a real gap may also be wider."]}, "run_times": {"this_property": ["HSE06 single point with band energies, 4 runs (18 atoms, 18 k-points, spin-polarised): from 44 s (bands at 10 k-points) to 64 s (bands at 14 k-points) on 16 vCPUs (AMD EPYC), summing to 3.5 min.", "PBEsol+U single point, 6 runs (18 atoms, 10 k-points, spin-polarised): 7 to 14 s each on 4 vCPUs (AMD EPYC), summing to 57 s.", "PBEsol+U search for the lowest filling of the orbitals (18 atoms, 10 k-points, spin-polarised, light settings): 20 s on 4 vCPUs (AMD EPYC).", "r²SCAN+rVV10 single point with independent-particle optics (18 atoms, 288 k-points, 173 bands, k·p interpolation between the k-points, spin-polarised): 2.1 min on 16 vCPUs (AMD EPYC).", "r²SCAN+rVV10 single point with independent-particle optics (18 atoms, 288 k-points, 1 k-point for the optics, 46 empty bands, spin-polarised): 2.2 min on 16 vCPUs (AMD EPYC).", "Together these used 2.2 vCPU-hours."]}}